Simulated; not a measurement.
{"formula": "Bi6WO12", "space_group": "R-3", "property": "point defect", "of": {"defect": "Cl on O's site", "site": ["O", "18f", 0.0423, 0.1704, 0.8835]}, "method": {"name": "r²SCAN+rVV10 supercell at one k-point, searched from several starting structures in PBEsol, corrected for its size, and set against HSE06's band edges", "program": "VASP 6.6.1, with our DFT code for the band edges and the permittivity, and pydefect 0.10.1 for the correction"}, "notes": ["Charges from +1 to −1 were calculated, in a supercell of 76 atoms whose images lie 10.4 Å apart. There, at one mean-value k-point, away from Γ, VASP relaxed eleven defect structures with PBEsol, and then, with r²SCAN+rVV10, the best at each charge that the defect held. A relaxation stops, often at its first step in the second functional, once it is predicted to gain under 4 meV more in the first or 8 meV in the second, and that gain is counted. One that runs out of steps may have up to 50 meV left. The size correction (after Kumagai and Oba) uses a static permittivity of 37 to 82 by axis. Of two sites it is on the one that is lowest at a charge of +1, by 0.31 eV in PBEsol. Its other charges were started only there, and on another site its levels may differ.", "Cl₂ and O₂ are taken as no richer than at 1000 K and 1 bar, and all else is at 0 K.", "Only the nearest neighbours are listed, so longer bonds may be left out. In such a compound of Bi and W, HSE06's gap may be too wide as well as too narrow, and the levels' depths err with it. The edges' error also passes into the formation energies of charged states, and of those with a shallow or localised carrier.", "The remaining notes are on the crystal's structure and ground state.", "Without spin–orbit coupling, a wide gap in r²SCAN+rVV10 of an oxide of Bi is typically within about 10% of the measured edge of absorption.", "With spin–orbit coupling a gap in r²SCAN+rVV10 is usually too narrow, so it needn't be nearer the real one than the gap without."], "caution": "Some of these results are doubtful; see the notes after them.", "structure": {"cell": {"a": 10.357, "c": 9.315}, "sites": [["Bi", "18f", 0.0474, 0.2407, 0.6582], ["W", "3a", 0, 0, 0], ["O", "18f", 0.0423, 0.1704, 0.8835], ["O", "18f", 0.0398, 0.2012, 0.3869]], "relaxed_in": "r²SCAN+rVV10", "starting_structure": "a calculated one from the Alexandria database"}, "values": {"host_band_gap_eV": 3.33, "stable_charges": [1, 0], "further_charges_may_be_stable": true, "transition_levels": [{"charges": "+1/0", "above_valence_band_eV": 2.9, "below_conduction_band_eV": 0.43, "kind": "electron localised at the defect"}], "formation_energy_with_fermi_level_at_valence_band_top_eV": {"+1": 0.0, "0": 2.9}, "formation_energy_with_fermi_level_in_mid_gap_eV": 1.66, "growth_for_these_energies": {"favours_the_defect": "most", "chemical_potentials_from_elements_at_0_K_eV": {"Cl": -2.4, "O": -2.24}, "in_equilibrium_with": ["the phases into which the crystal would decompose, in its place", "elemental Bi", "solid Bi₂O₃ from the Materials Project", "solid Bi₃O₄Cl (structure by analogy)"]}, "unpaired_electrons": {"+1": 0, "0": 1}, "capture_of_a_carrier": {"charge_before": 0, "captures": "hole", "zero_phonon_line_eV": 2.9, "relaxation_energy_eV": 0.74, "mean_phonon_energy_meV": 70, "huang_rhys_factor": 10.6, "classical_barrier_to_nonradiative_capture_eV": 1.57, "emission_peak_if_radiative_eV": 2.16, "emission_width_at_300_K_eV": 0.57}}, "ground_state": {"method": "r²SCAN+rVV10", "program": "our DFT code", "energy_above_hull_meV_per_atom": 16, "magnetic_order": "none"}, "notes_on_the_results": {"notes": ["Aligned by the mean electrostatic potential, HSE06's valence-band top lies 0.45 eV below r²SCAN+rVV10's, and its conduction-band bottom 0.33 eV above r²SCAN+rVV10's, whose gap is 2.54 eV with the supercell's settings. These values leave out spin–orbit coupling, which narrows the ground state's gap by 0.53 eV. Unless it is said below, a deep level stays put while those edges move, so its depth changes by that edge's shift.", "At the level (+1/0) the electron is localised on a single W (one with 1 Cl and 5 O neighbours). Its energy is taken from the orbital that it fills, in the distorted cell with that orbital empty, since r²SCAN would spread it out, and moves with the conduction-band bottom from r²SCAN to HSE06. It isn't known whether the defect can turn negative, since no starting structure put a second electron into the first one's distortion.", "At a charge of +1, it has 1 W at 2.52 Å, 3 Bi at 2.64 to 3.01 Å and 5 O at 2.86 to 3.02 Å, where O had 1 W at 1.93 Å, 3 Bi at 2.21 to 2.88 Å and 5 O at 2.69 to 3.04 Å. At a charge of 0 the defect has the localised electron. 65% of its orbital is on one W, with 6% on one O nearby. The W's 5 bonds to O, of 1.81 to 1.91 Å, lengthen by between 0.00 and 0.11 Å, and its bond to Cl, of 2.52 Å, shortens by 0.07 Å.", "These energies put the crystal 16 meV per atom above its competing phases of other formulas, which is within the functional's error, so it is taken as level with them, which narrows the chemical potentials' range or fixes them.", "At a charge of 0 the defect can capture a hole from the valence-band top, which frees 2.90 eV. The atoms then move, by 2.8 amu^½ Å in mass-weighted distance, and give 0.74 eV to phonons, so the emission peaks at 2.16 eV. Of that relaxation, 0.23 eV is the correction for the cell's size, mostly for the ions' polarisation beyond it. The motion and its forces are only those within the cell. By the forces that set off that motion, the phonons' mean energy is 70 meV, and so the Huang–Rhys factor is 11. That makes the band 0.54 eV wide at half its height in the cold, and 0.57 eV at 300 K. The two states' parabolas cross 1.6 eV up, which is the classical barrier to capture without light. Any error in HSE06's gap passes into these energies. Stiff modes rule the phonons' mean energy, so the Huang–Rhys factor is a lower bound. In our tests in GaN, this method's emission peaks were 0.15 to 0.9 eV too low.", "At a charge of −1 the extra electrons spread widely from each of the search's usual starting structures that settled in PBEsol, whose conduction band lies too low. So four distorted starting structures were relaxed again at a k-point where that band lies 0.13 eV higher. None gave a settled structure with those electrons localised in the gap. A DX centre isn't ruled out.", "By this method an electron also traps itself in the perfect crystal, by 0.23 eV, so no more than the rest of its depth binds it to the defect."], "on_the_method": {"known_error": "Twenty donors' levels were 0.15 eV from measured ones on average, but the seven deeper than 0.1 eV were 0.4 off and the worst 1.4; formation energies were 0.5 eV off for Schottky and Frenkel pairs, nearly all in halides, and a like calculation of neutral oxygen vacancies was 0.8 eV off."}}, "run_times": {"this_property": ["Our DFT code, r²SCAN single point, 2 runs (19 atoms): 6 s (54 k-points) and 16 s (162 k-points) on 4 vCPUs (Intel Xeon 6975P-C).", "Our DFT code, r²SCAN single point with band energies, 3 runs (19 atoms): from 12 s (54 k-points, bands at 40 k-points) to 15 s (54 k-points, bands at 47 k-points) on 4 vCPUs, summing to 39 s.", "Our DFT code, HSE06 single point with band energies (19 atoms, 54 k-points, bands at 3 k-points): 2.0 min on 16 vCPUs (AMD EPYC).", "Our DFT code, r²SCAN DFPT Γ-point phonons, permittivity and Born charges with their ground state (19 atoms, 4×4×4 k-mesh, further k-points of its own for the field's response): 67 s on 16 vCPUs (AMD EPYC).", "pydefect, finite-size charge corrections, 14 runs: 2 to 5 s each on 4 vCPUs (AMD EPYC), summing to 45 s.", "Its runs, timed or not, include those on the perfect crystal, and any on an element, but not those behind its hull of competing phases."]}}